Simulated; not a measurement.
{"formula": "RaGdMn2O5", "space_group": "P4/mmm", "property": "band gap", "method": {"name": "HSE06, without phonons or spin–orbit coupling", "program": "dft", "known_error": "In our tests HSE06 left no gap in two magnets that are measured to have one of about 1 eV or more."}, "notes": ["The calculation keeps the crystal's symmetry, so it could miss a gap that needs orbitals or charges to order, or atoms to pair.", "The remaining notes are on the crystal's structure and ground state.", "Nearly all the compounds of Ra from which the hull is built are copies of like elements' compounds, so a missing competing phase is likelier than usual.", "r²SCAN+U can choose the wrong magnetic order, or give one to a crystal that really has none."], "caution": "The crystal's structure or ground state is in some doubt; see the notes after the results.", "structure": {"cell": {"a": 3.977, "c": 7.703}, "sites": [["Ra", "1a", 0, 0, 0], ["Gd", "1b", 0, 0, 0.5], ["Mn", "2h", 0.5, 0.5, 0.2668], ["O", "1c", 0.5, 0.5, 0], ["O", "4i", 0, 0.5, 0.3141]], "relaxed_in": "r²SCAN+U (U = 1.7 eV on Mn)", "starting_structure": "a calculated one, made by putting other elements into a structure from the Materials Project or the Crystallography Open Database, with its cell estimated from like compounds, by learned potentials and a fit to DFT's volumes"}, "values": {"band_gap_eV": 0.0, "sizes_of_the_largest_moments_within_atomic_spheres_μB": {"Gd": 6.91, "Mn": 3.74}}, "ground_state": {"method": "r²SCAN+U", "program": "dft", "energy_above_hull_meV_per_atom": 0, "band_gap_eV": 0.0, "band_gap_with_spin_orbit_eV": 0.0, "magnetic_order": "ferrimagnetic", "kind_of_order_is_decided_in_this_method": false}, "notes_on_the_results": {"notes": ["Neither spin has a gap at the Fermi level in HSE06.", "The remaining notes are on the crystal's structure and ground state.", "The magnetic order is undecided, since most of the net moment is that of Gd spins, alone or in chains or layers, on which the other spins' couplings largely cancel, and no order was obtained that differs only in that these alternate.", "The crystal comes out as a metal with its U, which suits insulators: a U favours moments, and an order of charges or orbitals that would open a gap can be missed."]}, "run_times": {"this_property": ["HSE06 single point, 2 runs (9 atoms, 128 k-points, spin-polarised): 53 to 63 s each on 16 vCPUs (Intel Xeon).", "PBEsol+U single point, 2 runs (9 atoms, 18 k-points, spin-polarised): 10 s each on 4 vCPUs (Intel Xeon).", "PBEsol+U search for the lowest filling of the orbitals (9 atoms, 18 k-points, spin-polarised, light settings): 8 s on 4 vCPUs (Intel Xeon).", "Together these used 33 vCPU-minutes."]}}